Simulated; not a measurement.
{"series": "MoO2Cl2* + B* → MoO2Cl* + BCl*, on the clean faces of conductors", "what_changes": "the face", "about": "These values are gathered from the members' own records, and the series may have further members that aren't given here. A pair of members is compared in the methods that have both. The methods disagree on it if two put it in opposite orders, each by more than any stated margin, and it's otherwise too close to tell if one is within that margin. Signs are counted likewise. A percentage is null where the mean size is within the margin. Agreement between methods doesn't show that they're right.", "quantities": [{"quantity": "the reaction's energy, in eV", "methods_and_checks": ["Plane-wave PAW DFT. rev-vdW-DF2 made the structures and vibrations, from starts that learned potentials proposed, and r²SCAN+rVV10, optB88-vdW and RPBE are single points on those structures. optB88-vdW is close kin to rev-vdW-DF2, so their agreement shows little, and RPBE has no dispersion, so it binds large fragments too weakly. A star marks what is adsorbed. Each fragment is alone in its cell on a clean face, where a film that grows is crowded and rough. Energies are electronic, with no zero-point energy unless they say so. Against 9 binding energies of H, O and small molecules on Ru, Rh and Ir, derived from measurements, the mean absolute error was 0.33 eV (29% of the mean size) in rev-vdW-DF2, 0.49 (43%) in r²SCAN+rVV10, 0.33 (29%) in optB88-vdW and 0.29 (25%) in RPBE. In rev-vdW-DF2, all of them were too strong. RPBE's error is mostly that of NH₃ and two alkanes, which it binds too weakly or not at all. In rev-vdW-DF2, 7 differences between them of over 0.2 eV (0.61 on average) were 25% off, and 100% had the right sign. So rev-vdW-DF2 missed our pass mark (0.2 eV and 25%, with differences under 50% off and 85% right in sign). Trends between faces are barely tested. No measured case had a halogen, a precursor or a large ligand, or was on Mo or a compound. In all 26 whole reactions that were checked against tabulated enthalpies (of metal halides, carbonyls and RuO₄), all four methods put the way from the gaseous precursor to the film too far uphill, by a mean 1.6 to 1.9 eV a molecule (47% to 57% of the mean size). Their spread doesn't show this error, and how it's shared among the steps is unknown."], "members": [{"member": "Mo(110)", "rev-vdW-DF2": 0.33, "r²SCAN+rVV10": 0.45, "optB88-vdW": 0.28, "RPBE": -0.05}, {"member": "Mo(111)", "rev-vdW-DF2": 0.13, "r²SCAN+rVV10": 0.21, "optB88-vdW": 0.11, "RPBE": 0.01}, {"member": "Mo(321)", "rev-vdW-DF2": 0.1, "r²SCAN+rVV10": 0.21, "optB88-vdW": 0.12, "RPBE": 0.07}], "agreement": {"margin": 0.05, "all methods but RPBE": {"on_each_member's_sign": {"agree": 3, "disagree": 0}, "on_each_pair's_order": {"agree": 2, "disagree": 0, "too_close_to_tell": 1}}, "all methods": {"on_each_member's_sign": {"agree": 1, "disagree": 0, "too_close_to_tell": 2}, "on_each_pair's_order": {"agree": 0, "disagree": 2, "too_close_to_tell": 1}}, "r²SCAN+rVV10 against rev-vdW-DF2": {"on_each_member's_sign": {"agree": 3, "disagree": 0}, "on_each_pair's_order": {"agree": 2, "disagree": 0, "too_close_to_tell": 1}, "mean_difference": 0.103, "mean_absolute_difference_as_percent_of_the_mean_size": 55.4, "mean_absolute_difference_in_changes_between_members_as_percent_of_their_mean_size": 17.4}, "optB88-vdW against rev-vdW-DF2": {"on_each_member's_sign": {"agree": 3, "disagree": 0}, "on_each_pair's_order": {"agree": 2, "disagree": 0, "too_close_to_tell": 1}, "mean_difference": -0.0167, "mean_absolute_difference_as_percent_of_the_mean_size": 16.1, "mean_absolute_difference_in_changes_between_members_as_percent_of_their_mean_size": 30.4}, "RPBE against rev-vdW-DF2": {"on_each_member's_sign": {"agree": 1, "disagree": 0, "too_close_to_tell": 2}, "on_each_pair's_order": {"agree": 0, "disagree": 2, "too_close_to_tell": 1}, "mean_difference": -0.177, "mean_absolute_difference_as_percent_of_the_mean_size": 94.6, "mean_absolute_difference_in_changes_between_members_as_percent_of_their_mean_size": 152.2}}}, {"quantity": "the barrier, as the rise from the reactants to the highest of them, the top and the products, in eV", "methods_and_checks": ["Plane-wave PAW DFT. rev-vdW-DF2 made the structures and vibrations, from starts that learned potentials proposed, and r²SCAN+rVV10, optB88-vdW and RPBE are single points on those structures. optB88-vdW is close kin to rev-vdW-DF2, so their agreement shows little, and RPBE has no dispersion, so it binds large fragments too weakly. A star marks what is adsorbed. Each fragment is alone in its cell on a clean face, where a film that grows is crowded and rough. Energies are electronic, with no zero-point energy unless they say so. Against 15 barriers of small molecules on Ru, Rh, Ir and NiAl, derived from measurements (three are those of functionals that match molecular beams, one of them RPBE), the mean absolute error was 0.41 eV (46% of the mean size) in rev-vdW-DF2, 0.50 (55%) in r²SCAN+rVV10, 0.35 (39%) in optB88-vdW and 0.16 (18%) in RPBE. On average rev-vdW-DF2 put the 7 from the gas 0.56 eV (77%) too low, the 5 splittings on the surface 0.29 eV (31%) too low and the 3 recombinations 0.28 eV (22%) too high. In rev-vdW-DF2, 29 differences between them of over 0.2 eV (0.87 on average) were 58% off, and 86% had the right sign. So rev-vdW-DF2 missed our pass mark (0.2 eV and 25%, with differences under 50% off and 85% right in sign). RPBE met it. Trends between faces are barely tested. No measured case had a halogen, a precursor or a large ligand, or was on Mo or a silicide. In all 26 whole reactions that were checked against tabulated enthalpies (of metal halides, carbonyls and RuO₄), all four methods put the way from the gaseous precursor to the film too far uphill, by a mean 1.6 to 1.9 eV a molecule (47% to 57% of the mean size). Their spread doesn't show this error, and how it's shared among the steps is unknown."], "members": [{"member": "Mo(110)", "rev-vdW-DF2": 0.93, "r²SCAN+rVV10": 0.99, "optB88-vdW": 0.93, "RPBE": 0.93}, {"member": "Mo(111)", "rev-vdW-DF2": 0.82, "r²SCAN+rVV10": 0.93, "optB88-vdW": 0.84, "RPBE": 0.81}, {"member": "Mo(321)", "note": "On the lowest proposed path DFT couldn't converge this step's saddle, so the barrier is only an estimate, which may be too high or too low.", "rev-vdW-DF2": 1.22, "r²SCAN+rVV10": 1.34, "optB88-vdW": 1.24, "RPBE": 1.24}], "agreement": {"margin": 0.05, "all methods but RPBE": {"on_each_member's_sign": {"agree": 3, "disagree": 0}, "on_each_pair's_order": {"agree": 3, "disagree": 0}}, "all methods": {"on_each_member's_sign": {"agree": 3, "disagree": 0}, "on_each_pair's_order": {"agree": 3, "disagree": 0}}, "r²SCAN+rVV10 against rev-vdW-DF2": {"on_each_member's_sign": {"agree": 3, "disagree": 0}, "on_each_pair's_order": {"agree": 3, "disagree": 0}, "mean_difference": 0.0967, "mean_absolute_difference_as_percent_of_the_mean_size": 9.8, "mean_absolute_difference_in_changes_between_members_as_percent_of_their_mean_size": 15.0}, "optB88-vdW against rev-vdW-DF2": {"on_each_member's_sign": {"agree": 3, "disagree": 0}, "on_each_pair's_order": {"agree": 3, "disagree": 0}, "mean_difference": 0.0133, "mean_absolute_difference_as_percent_of_the_mean_size": 1.3, "mean_absolute_difference_in_changes_between_members_as_percent_of_their_mean_size": 5.0}, "RPBE against rev-vdW-DF2": {"on_each_member's_sign": {"agree": 3, "disagree": 0}, "on_each_pair's_order": {"agree": 3, "disagree": 0}, "mean_difference": 0.00333, "mean_absolute_difference_as_percent_of_the_mean_size": 1.0, "mean_absolute_difference_in_changes_between_members_as_percent_of_their_mean_size": 7.5}}}]}